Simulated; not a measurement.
{"formula": "La2Rh2Al3", "space_group": "C2/m", "property": "relaxed structure and formation energy", "method": {"name": "r²SCAN", "program": "dft", "known_error": "On alloys and other crystals with few anions or none in our tests, it missed measured formation enthalpies by 0.05 eV per atom and volumes by 1.5% on average. Its competing phases and elements may have used any of our builds. Put on one zero, their energies agreed within 0.13 meV per atom in nine of ten, but about one magnetic run in fifty ended in another state."}, "notes": ["A learned potential took the relaxation's first steps, and DFT finished it. No distortion of lower symmetry was looked for, except any that an order of spins or orbitals brings, so the crystal may be unstable against one.", "The hull is built from a list of measured and predicted phases of these elements, in the same method. Most of those were relaxed by a learned potential and then loosely by DFT, which in a few left the potential's cell as it was.", "In our tests the cohesive energies of 22 transition metals missed by 0.4 eV per atom on average, and a compound carries its elements' errors in proportion.", "The states at the Fermi level are averaged over about 0.1 eV.", "A label such as Al1 counts that element's sites, in the structure's order.", "The formation energy is relative to double hcp La, fcc Rh and fcc Al.", "Our list of phases has no other structure of this formula, so none was compared."], "values": {"formation_energy_eV_per_atom": -0.826, "energy_above_hull_meV_per_atom": 25, "cohesive_energy_eV_per_atom": 5.04, "band_gap_eV": 0.0, "states_at_fermi_level_per_eV_per_atom": 0.59, "unenhanced_sommerfeld_coefficient_mJ_per_K2_per_mol_of_atoms": 1.39, "density_g_per_cm3": 6.41, "volume_Å3_per_atom": 20.91, "magnetic_order": "none", "dimensions_of_bonding": 3, "is_polar": false, "nearest_neighbours_Å": {"Rh–Al": 2.57, "La–Rh": 2.9}, "neighbours": {"La": "4 Rh (1 at 2.90, 2 at 3.23 and 1 at 3.38 Å), 8 Al at 3.22 to 3.46 Å and 3 La (1 at 3.66 and 2 at 3.77 Å)", "Rh": "5 Al (1 at 2.57 and 4 at 2.59 Å), 4 La (1 at 2.90, 2 at 3.23 and 1 at 3.38 Å) and 1 Rh at 3.04 Å", "Al1": "4 Rh at 2.59 Å, 2 Al at 2.84 Å and 6 La (2 at 3.41 and 4 at 3.46 Å) [distorted icosahedron]", "Al2": "3 Rh (1 at 2.57 and 2 at 2.59 Å), 3 Al (2 at 2.80 and 1 at 2.84 Å) and 5 La (1 at 3.22, 2 at 3.28 and 2 at 3.46 Å)"}, "lowest_mixture_of_other_formulas": [{"formula": "La3Rh3Al4", "space_group": "Pnma", "share_of_atoms": 0.714, "formation_energy_eV_per_atom": -0.857, "structure_is_from": "OQMD"}, {"formula": "LaRhAl2", "space_group": "Cmcm", "share_of_atoms": 0.286, "formation_energy_eV_per_atom": -0.837, "structure_is_by_analogy": true}], "energy_above_that_mixture_meV_per_atom": 25}, "structure": {"cell": {"a": 10.689, "b": 4.193, "c": 7.395, "beta": 118}, "sites": [["La", "4i", 0.3607, 0, 0.2331], ["Rh", "4i", 0.3748, 0, 0.7861], ["Al", "2a", 0, 0, 0], ["Al", "4i", 0.1518, 0, 0.4348]], "relaxed_in": "r²SCAN", "before_relaxation": {"source": "a calculated one from the Alexandria database", "space_group": "C2/m", "cell": {"a": 10.609, "b": 4.207, "c": 7.394, "beta": 117.17}, "sites": [["La", "4i", 0.3596, 0, 0.2316], ["Rh", "4i", 0.373, 0, 0.786], ["Al", "2a", 0, 0, 0], ["Al", "4i", 0.1478, 0, 0.4359]]}}, "notes_on_the_results": {"notes": ["The relaxed crystal is itself among the listed phases, one from Alexandria.", "No lower state came from starting with parallel or opposed spins."]}, "run_times": {"relaxation_and_ground_state": ["The learned potential PET-MAD, first guess at the structure, which DFT may not use (7 atoms): 17 s on 4 vCPUs (AMD EPYC).", "r²SCAN single point, 8 runs (7 atoms): from 10 s (240 k-points, light settings) to 28 s (240 k-points, spin-polarised, light settings) on 4 vCPUs (AMD EPYC), summing to 2.5 min.", "r²SCAN single point, 5 runs: from 10 s (7 atoms, 672 k-points) to 33 s (14 atoms, 144 k-points, spin-polarised, light settings) on 16 vCPUs, summing to 86 s.", "r²SCAN relaxation (7 atoms, 288 k-points, 7 steps): 13 s on 16 vCPUs (AMD EPYC).", "r²SCAN single point with band energies (7 atoms, 288 k-points, bands at 424 k-points): 13 s on 16 vCPUs (AMD EPYC).", "Together these used 41 vCPU-minutes."]}}